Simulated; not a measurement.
{"what": "Modifying a surface, as before an etch: added F, on TiN(111), with a full layer of O in the places of the next N", "coverage": "6 F atoms in the cell, which is 6.5 per nm², or 1/2 for each (1×1) cell of the unreconstructed face", "series": "The coverage changes, through 3, 6, 9, 12 and 18 in the cell.", "method": "Plane-wave PAW DFT in our DFT code, with a smooth cutoff centred on 570 eV, a shifted 3×3 mesh, a dipole correction, and Gaussian smearing of 0.2 eV, extrapolated to zero. Slabs and gases were relaxed in r²SCAN+rVV10. RPBE and rev-vdW-DF2 are single points on the r²SCAN+rVV10 structures and lattice, and of those only rev-vdW-DF2 has dispersion. The cell keeps the untreated lattice, so a modified layer can be strained. Energies have no zero-point, thermal or spin–orbit terms, and none is a barrier. Each slab's energy had a search for lower electronic states, spin-polarised ones included. Each gas is the lowest of a few shapes, in each functional's own lowest spin, which needn't be the measured ground state.", "starting_surface": "Ti₄₈N₃₆O₂₄, over 92.7 Å². The slab was cut from the bulk crystal, with 7 atomic layers, of which 4 are Ti. The lowest 3 are held at the bulk's places. A held layer of O covers its back. The full, ordered layer is an idealised ending.", "search": "Basin hopping with short anneals, on the learned potentials PET-MAD-XS and PET-MAD-S (1.6), which have no spin, tried 9,635 structures, with the added atoms on the surface, in its bonds and beneath it. From the lowest, 200 more were tried on another learned potential. The lowest structures at a lower coverage (repeated at other sites) and with other added elements were also tried here, first on a learned potential. The surface's own atoms could move, but none was added or lost. A structure didn't count if a molecule had come off, if two like added atoms had bonded, if one lay among the held atoms, or if it stood over 6 Å above the starting top. DFT calculated 20 of them and relaxed 15, with PET-MAD-S choosing the optimiser's steps. DFT ranked them without spin, apart from the few that had a search for lower states, and then tried 18 of the others again with spin. The lowest in this cell needn't be the real surface's form, nor one that it can reach.", "known_errors": "This surface's values haven't been checked against measurements. On elemental metals, r²SCAN+rVV10 overbound 14 measured adatoms by a mean 12% of their bonds (0.41 eV), and RPBE erred by 5%. Against nine measured enthalpies of reactions among main-group gases, the bare electronic energies were off by a mean 2% (0.16 eV) in r²SCAN+rVV10, 8% in RPBE, 5% in rev-vdW-DF2 and 2% in HSE06. Against four of tungsten's fluorides, which also lack spin–orbit coupling, r²SCAN+rVV10 overbound by a mean 7% (0.9 eV). Removal energies haven't been checked against measurements, and aren't etch rates. They can jump by several eV between coverages, with how well the hole heals. Of about 1,600 whose remaining atoms another calculation also reached, a fifth were over 10% lower with the rest in its lowest known form. RPBE's removal energies can be far below the others'. In one test each on Si, TiN and HfO₂, relaxing the slabs in RPBE at its own volume raised them by 1, 5 and 19% (up to 0.65 eV), which closed under a fifth of that difference. A second search, twice as hard and from another seed, ended over 0.05 eV a cell above or below the first in 3 of 78 plain overlayers, and in 33 of 76 rebuilt layers. Those 33 differed by a median 3% of the mean reaction energy (0.04 eV), and four by over 10%. On the same structures and one k-point, VASP differed from our DFT code by a mean 0.7% in both 173 reaction energies (0.01 eV) and 100 removal energies (0.03 eV). Lower structures can still have been missed. A rebuilt layer's shift of levels depends on the structure that its search ended in, which all the methods share. In 76 such layers a second search moved it by a mean 22% (0.24 eV) in r²SCAN+rVV10, and by up to 2 eV, with a change of sign. It moved 78 plain overlayers' shifts by a mean 4%, and seven of those by 0.05 to 0.5 eV.", "lowest_structure_in_r²SCAN+rVV10": "Back bonds broken in the cell: 9. Added atoms that lie beneath a neighbour: 0. Atoms other than H, N, O, S and halogens that lie over 1.2 Å from the starting places that they best match: 3 Ti (up to 2.2 Å; 3 lifted by over 1.5 Å, and at most 2.2).", "reaction_energies_eV (negative is downhill)": [{"reaction": "1/2 F₂(g) → F(surface)", "mean_from_the_starting_surface": {"r²SCAN+rVV10": -3.81, "RPBE": -3.45, "rev-vdW-DF2": -3.52}, "methods_on_its_sign": "they agree", "mean_from_3_to_6_in_the_cell": {"r²SCAN+rVV10": -3.46, "RPBE": -2.82, "rev-vdW-DF2": -3.11}}, {"reaction": "F(g) → F(surface)", "mean_from_the_starting_surface": {"r²SCAN+rVV10": -4.67, "RPBE": -4.43, "rev-vdW-DF2": -4.69}, "methods_on_its_sign": "they agree"}, {"reaction": "HF(g) → F(surface) + 1/2 H₂(g)", "mean_from_the_starting_surface": {"r²SCAN+rVV10": -1.0, "RPBE": -0.75, "rev-vdW-DF2": -0.81}, "methods_on_its_sign": "they agree"}], "taking_off_an_atom": {"about": "The energy to take one atom of the surface into the gas, alone or with ligands from within 5 Å. PET-MAD-S ranked up to 12 unlike atoms that have enough within that reach, mostly with only their own and the nearest others, and DFT relaxed what the easiest of those left behind. That had no further search, so each value is an upper bound on its reaction's energy in this cell. A lone atom was taken from a modified site. Bonds and moves are net changes, since a like atom can drop into the hole. Only these products were tried.", "from_this_surface": [{"leaves_as": "TiF₂(g)", "its_unpaired_electrons_in_r²SCAN+rVV10": 2, "energy_eV": {"r²SCAN+rVV10": 5.65, "RPBE": 4.27, "rev-vdW-DF2": 5.57}, "methods_on_the_sign": "they agree", "bonds_cut": {"Ti–O": 3, "Ti–F": 1}, "its_ligands": "It had 2 of its 2 ligands already.", "atoms_tried": 10, "largest_move_of_the_rest_Å": 0.48}, {"leaves_as": "TiF₄(g)", "its_unpaired_electrons_in_r²SCAN+rVV10": 0, "energy_eV": {"r²SCAN+rVV10": 1.7, "RPBE": -0.35, "rev-vdW-DF2": 1.1}, "methods_on_the_sign": "they disagree, though the two with dispersion agree", "bonds_cut": {"Ti–O": 3, "Ti–F": 3}, "its_ligands": "It had 3 of its 4 ligands, and took 1 from other atoms.", "atoms_tried": 5, "largest_move_of_the_rest_Å": 1.38}], "from_the_starting_surface": [{"leaves_as": "Ti(g)", "its_unpaired_electrons_in_r²SCAN+rVV10": 4, "energy_eV": {"r²SCAN+rVV10": 8.48, "RPBE": 7.78, "rev-vdW-DF2": 9.11}, "methods_on_the_sign": "they agree", "bonds_cut": {"Ti–N": 3, "Ti–O": 3}, "atoms_tried": 1, "largest_move_of_the_rest_Å": 0.24}]}, "the_modified_layer": {"about": "All in r²SCAN+rVV10, as means over each group. For the surface's own atoms, two numbers are the values before and after the modification. Bonds are judged by distance. A back bond joins two of the starting surface's atoms, other than H and terminal groups, and counts as broken once it's 25% longer or another atom has gone into it. ICOHP (more negative for a stronger covalent bond, and not a bond energy) and the bond order ICOBI come from our DFT code's own, still provisional projection, and compare only between bonds of the same elements. Bader's charges are left out where their basins are in doubt. Löwdin's depend on the projection, and show only trends.", "added_atoms": [{"atoms": "4 F, bonded to 1 Ti", "height_over_those_Å": 1.17, "Bader_charge_e": -0.58, "Löwdin_charge_e": -0.35, "F–Ti": {"length_Å": 1.747, "ICOHP_eV": -6.47, "ICOBI": 0.98}}, {"atoms": "2 F, bonded to 2 Ti", "height_over_those_Å": 0.96, "Bader_charge_e": -0.7, "Löwdin_charge_e": -0.46, "F–Ti": {"length_Å": 1.985, "range_Å": [1.93, 2.02], "ICOHP_eV": -3.2, "ICOBI": 0.39}}], "lowest_and_highest_added_atom_over_the_starting_top_Å": [2.09, 2.43], "mean_distance_to_the_nearest_like_added_atom_Å": {"F": 2.63}, "the_surface's_atoms": [{"atoms": "1 lifted Ti, bonded to 2 F of the added atoms", "rise_Å": 1.85, "Bader_charge_e": [2.09, 2.37], "change_of_Löwdin_charge_e": 0.36, "back_bonds_an_atom": {"before": 6.0, "kept": 3.0, "broken": 3.0}, "kept_back_bonds": {"to": "O", "length_Å": [1.957, 1.894], "ICOHP_eV": [-4.22, -4.93], "ICOBI": [0.6, 0.776]}}, {"atoms": "2 lifted Ti, bonded to 3 F of the added atoms", "rise_Å": 2.15, "Bader_charge_e": [2.09, 2.43], "change_of_Löwdin_charge_e": 0.4, "back_bonds_an_atom": {"before": 6.0, "kept": 3.0, "broken": 3.0}, "kept_back_bonds": {"to": "O", "length_Å": [1.957, 2.056], "ICOHP_eV": [-4.21, -3.43], "ICOBI": [0.599, 0.508]}}], "broken_back_bonds_in_the_cell": 9}, "levels_eV": {"work_function_before_and_after": {"r²SCAN+rVV10": [5.63, 6.35], "RPBE": [5.37, 6.09], "rev-vdW-DF2": [5.81, 6.49]}, "its_change": {"r²SCAN+rVV10": 0.72, "RPBE": 0.72, "rev-vdW-DF2": 0.68}}, "other_structures": {"others_that_r²SCAN+rVV10_relaxed_to_within_0.01_to_0.2_eV_a_cell": 5, "some_with_other_sites_or_bonds (which needn't be the next lowest)": [{"r²SCAN+rVV10_energy_above_this_one_eV_a_cell": 0.17, "added_atoms": "4 F bonded to 2 Ti; 2 F bonded to 1 Ti. Broken bonds of the surface's own: 12."}, {"r²SCAN+rVV10_energy_above_this_one_eV_a_cell": 0.38, "added_atoms": "3 F bonded to 2 Ti; 2 F bonded to 1 Ti; 1 F bonded to 2 Ti, with at least one of those over 0.6 Å above it. Broken bonds of the surface's own: 13."}]}, "structure": {"about": "Relaxed in r²SCAN+rVV10, in Cartesian Å, and without its 60 deepest atoms.", "cell": [[10.347, 0.0, 0.0], [-5.174, 8.961, 0.0], [0.0, 0.0, 29.0]], "added": ["F 5.10 7.13 13.65", "F 4.04 1.32 13.61", "F 1.70 8.72 13.51", "F 1.50 6.05 13.47", "F -3.31 8.75 13.33", "F -0.74 7.64 13.32"], "others": ["Ti 1.07 7.44 12.50", "Ti 3.52 0.19 12.40", "Ti 5.92 7.54 12.15", "O -2.62 7.42 11.42", "O 5.16 0.05 11.40", "O 5.14 8.94 11.30", "O 2.56 7.46 11.29", "O 2.63 1.43 11.27", "O 5.22 6.01 11.24", "O -0.01 6.02 11.24", "O 7.74 1.52 11.18", "O 2.56 4.46 11.17", "O -2.57 4.51 11.17", "O 5.21 2.99 11.16", "O 0.01 3.01 11.16", "Ti -1.72 2.99 10.41", "Ti 0.83 4.62 10.40", "Ti 5.94 1.35 10.33", "Ti -1.75 6.23 10.30", "Ti 6.06 4.55 10.29", "Ti 3.48 2.96 10.27", "Ti 3.41 6.03 10.21", "Ti 3.39 8.92 10.20", "Ti 0.95 1.39 10.19", "N 9.48 1.49 9.05", "N 4.33 4.49 9.05", "N -0.83 4.49 9.04", "N 1.75 2.95 9.04", "N 6.93 3.02 9.02", "N 6.90 0.06 9.01", "N 4.21 7.47 9.01", "N 4.37 1.56 9.00", "N 1.76 5.89 9.00", "N -3.39 5.93 9.00", "N -0.94 7.39 8.92", "N 1.66 0.08 8.90", "Ti -0.04 8.91 7.94", "Ti -2.66 7.53 7.89", "Ti 5.16 6.03 7.87", "Ti 5.11 8.90 7.85", "Ti 0.03 5.97 7.85", "Ti 2.48 7.48 7.83", "Ti 2.66 1.46 7.83", "Ti 0.04 2.95 7.82", "Ti 2.61 4.42 7.80", "Ti 7.78 1.54 7.79", "Ti 5.21 3.03 7.78", "Ti -2.54 4.49 7.77"]}, "run_times": ["r²SCAN+rVV10 relaxation of the starting surface in our DFT code, with other functionals' single points (108 atoms): 2,402 s on 16 vCPUs (AMD EPYC).", "r²SCAN+rVV10 relaxations of a gas in our DFT code, with other functionals' single points, 7 runs (1 to 5 atoms): 29 to 1,851 s each on 8 vCPUs (AMD EPYC).", "relaxations with the treatment undone, on the learned potential PET-MAD-S (1.6): 28 s on 32 vCPUs (Intel Xeon).", "r²SCAN+rVV10 relaxations of the surfaces that products leave behind, in our DFT code, with other functionals' single points, 2 runs (107 to 109 atoms): 1,556 to 3,831 s each on 32 vCPUs (AMD EPYC 9755, Intel Xeon).", "basin hopping on the learned potentials PET-MAD-XS and PET-MAD-S (1.6), 2 runs (114 atoms): 1,006 to 1,667 s each on 16 vCPUs (AMD EPYC, Intel Xeon).", "random changes to structures, with no calculation: 8 s on 4 vCPUs (AMD EPYC).", "relaxations with a learned potential, and not DFT, 3 runs (114 atoms): 1 to 30 s each on one shared H100.", "r²SCAN+rVV10 relaxations of a coverage's candidates in our DFT code, with other functionals' single points, 2 runs (114 atoms): 6,453 to 7,951 s each on 32 vCPUs (AMD EPYC 9755, Intel Xeon).", "a look for atoms to remove, on the learned potential PET-MAD-S (1.6): 53 s on 32 vCPUs (AMD EPYC 9755)."]}